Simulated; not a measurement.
{"formula": "C3H5N3O5Sr", "space_group": "Ima2", "property": "spin–orbit splittings at the band edges", "method": {"name": "r²SCAN with spin–orbit coupling", "program": "dft", "known_error": "In our tests on 11 semiconductors with no atom heavier than tellurium, r²SCAN's split-off energies were typically 5% under the measured ones (in Carrier and Wei, arXiv:cond-mat/0403409), while its gaps are usually too narrow, and its spin splittings have had only one test against measurement (Sakano et al., arXiv:1205.3005)."}, "notes": ["The bands, and so the gap, were made self-consistent with spin–orbit coupling, with no atom moved.", "Coordinates of k are in the reciprocal axes of the conventional cell.", "The remaining notes are on the crystal's structure and ground state.", "The gap in r²SCAN+rVV10 is typically 20 to 30% too narrow, by our tests."], "values": {"r²SCAN_gap_without_the_coupling_eV": 4.97, "r²SCAN_gap_with_the_coupling_eV": 4.97, "valence_top_at": "zone-boundary point k = (1, 0, 0)", "conduction_bottom_at": "zone-boundary point k = (1, 0, 0)", "valence_spin_splitting_meV": 1, "valence_spin_splitting_coefficient_α_eV_Å": "under 0.05", "conduction_spin_splitting_meV": 0, "conduction_spin_splitting_coefficient_α_eV_Å": "under 0.05"}, "structure": {"cell": {"a": 14.45, "b": 6.94, "c": 6.115}, "sites": [["Sr", "4a", 0, 0, -0.0001], ["C", "4b", 0.25, 0.0311, 0.1386], ["C", "8c", 0.1669, 0.1828, 0.6345], ["O", "4b", 0.25, 0.6505, 0.6593], ["O", "8c", 0.0746, 0.6942, 0.8454], ["O", "8c", 0.0924, 0.0891, 0.6404], ["N", "4b", 0.25, 0.0852, 0.6352], ["N", "8c", 0.1673, 0.1251, 0.1301], ["H", "4b", 0.25, 0.5617, 0.1407], ["H", "8c", 0.0794, 0.5934, 0.9587], ["H", "8c", 0.137, 0.6981, 0.7811]], "relaxed_in": "r²SCAN+rVV10", "starting_structure": "a calculated one from the Open Quantum Materials Database"}, "ground_state": {"method": "r²SCAN+rVV10", "program": "dft", "energy_above_hull_meV_per_atom": 31, "magnetic_order": "none"}, "notes_on_the_results": {"notes": ["Without the coupling, neither edge is a threefold level that lies clear of the other bands, so no split-off energy is given.", "Spins at the valence edge: the band's two branches lie within 1 meV of each other. Near the zone-boundary point k = (1, 0, 0) they have no splitting that is linear in k, or one with a coefficient under 0.05 eV Å. The fit gives about 0.005, which is too small to be resolved here.", "Spins at the conduction edge: the band's two branches lie within 1 meV of each other. Near the zone-boundary point k = (1, 0, 0) they have no splitting that is linear in k, or one with a coefficient under 0.05 eV Å."]}, "run_times": {"this_property": ["r²SCAN single point (34 atoms, 32 k-points): 23 s on 4 vCPUs (Intel Xeon).", "r²SCAN single point (34 atoms, 128 k-points): 21 s on 16 vCPUs (Intel Xeon).", "r²SCAN single point with band energies (34 atoms, 32 k-points, bands at 47 k-points): 25 s on 16 vCPUs (Intel Xeon).", "r²SCAN single point with band energies (34 atoms, 32 k-points, bands at 4 k-points): 29 s on 4 vCPUs (Intel Xeon).", "r²SCAN+SOC single point with band energies (34 atoms, 32 k-points, with a search for the band edges over many further k-points): 99 s on 16 vCPUs (Intel Xeon).", "Together these used 42 vCPU-minutes."]}}